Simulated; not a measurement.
{"film": "amorphous In–Ga–Zn oxide (In:Ga:Zn = 4:1:1)", "defect": "an oxygen vacancy", "method": "Plane-wave PAW DFT in VASP 6.6.1, with the potentials In_d, Ga_d_GW, Zn, O and H, at 450 eV, in a periodic amorphous cell of about 72 metal atoms, made self-consistent at the one k-point (¼, ¼, ¼). Each run begins with a rough one in PBEsol, which in a charged cell gives a BRMIX warning, as it starts from neutral atoms. Every run is a single point at a structure that r²SCAN relaxed in our DFT code, in a cell that a learned potential had quenched. A defect's structure is a minimum from a search about one site. It needn't be the lowest there, nor its charge the stable one. The cell has one defect for about 100 O, and a uniform background cancels any charge. Its O are matched to the perfect film's by the least movement, which also names any vacant site, and a distance from the defect is from the nearest of that site and its H. r²SCAN and LAK are meta-GGAs, and HSE06 is a screened hybrid. A shift is a core electron's binding energy, as XPS sees it, less its element's mean in the perfect cell. An initial-state shift has no hole, and is that of the depth of r²SCAN's 1s level, for the metals too. A shift with the hole comes from the cost in total energy of taking an electron from one atom's O 1s, In 3d, Ga 2p or Zn 2p shell and out of the cell, while the valence electrons relax, without spin, and the atoms and the other core electrons are held. That cost less the 1s level's depth is set against its mean over eight O, or two atoms of that metal, drawn at random from the perfect cell, and the difference is added to the initial-state shift. A defect's cell is aligned with the perfect one on the levels of the half of the atoms that lie furthest from the defect. The atoms described are any hydroxyl's O, the nearest metal to any H on metal and, where electrons are trapped, the nearby metal or pair of metals whose spheres gain most s electrons in r²SCAN. Beside an H, those must also match the metals that hold the electrons in our DFT code. If that leaves no O or no metal, the most changed one is added, which is that within 4 Å whose 1s level the defect moves most, up or down. In, Ga and Zn count as bonded to O within 2.65, 2.35 and 2.5 Å, and to H within 2.45, 2.2 and 2.25, and H to O within 1.3.", "film's_making": "The film is modelled by 7 cubic, periodic and stoichiometric cells of 174 atoms, with no surface and no hydrogen of their own. A learned potential cooled each from a melt, at 10 K/ps from 1,900 to 700 K, at no pressure. 1 more of this film's cells was dropped for beginning to crystallise. r²SCAN relaxed the cells to zero pressure, though a cube keeps a shear stress of about 1 GPa, and aged them: it put a vacancy (neutral, and +2) or a proton at each O, or a hydride beside each metal atom, relaxed, undid that and relaxed again, and kept any form that was over 0.04 eV lower with no O–O or metal–metal bond. A wider search can still find lower ones. A sputtered or ALD film isn't made so, and its structure may differ.", "known_errors": "An initial-state shift can have the wrong sign beside a defect: in our first 450 or so defects, r²SCAN's hole added 0.4 to 1.0 eV at a hydroxyl, and took 0.3 to 1.0 eV from a metal with trapped electrons, 0.2 ± 0.1 from a hydride's metal and 0.1 ± 0.2 from an O beside a vacancy. Beside a charged defect that was alone, with no free carriers, the shifts would be roughly 0.2 eV higher for each positive charge and lower for each negative one, which can be 100% of them, and that isn't added. The few drawn atoms leave the zero of the shifts with a hole unsure by about 0.04 eV, or 8% of a shift of 0.5 eV. In five defects' cells, a cutoff of 600 eV or four k-points moved r²SCAN's shifts by at most 0.01 eV, or 2% of their mean size. Between gases, such shifts were within about 5% of those of PySCF with all electrons, though each metal had only two or three gases. No larger cell was tried, and no second code has repeated a film.", "lab_check": "Against hydroxyls' measured O 1s shifts in eight crystalline hydroxides and oxyhydroxides, r²SCAN's were 14% (0.16 eV) off on average, mostly too small, which passes our bar of 25%. LAK's and HSE06's were 12% off. In amorphous InGaZnO₄, ZnGa₂O₄ and ZnAl₂O₄, seven separations of O 1s from a metal's line, less the same in that metal's own oxide, were 92% (0.23 eV) off in r²SCAN, which misses that bar, though the sources themselves scatter by 0.1 to 0.3 eV. The shifts of metal–metal bonds in GaSe and InSe had the right sign and were 33% too small, but are too few for a test. No shift at a vacancy or a hydride was checked.", "series": "XPS shifts: oxygen vacancies in amorphous In–Ga–Zn oxide (In:Ga:Zn = 4:1:1)", "cell": {"name": "cell 5, site 157", "atoms_with_no_defect": "In48 Ga12 Zn12 O102", "side_Å": 13.17, "film's_density_g/cm³": 6.37}, "charge": "+2", "metals_about_the_vacant_site_in_the_perfect_film": "In2Ga", "atoms_within_4_Å_of_the_defect_or_described_below,_by_their_numbers_in_this_cell,_xyz_in_Å": "the vacant site: 0.00 0.00 0.00; O 74: 1.52 1.10 0.43; In 12: -0.62 1.44 1.22; Ga 48: 1.02 1.16 -1.36; O 126: -0.79 1.59 -1.20; O 111: -0.41 -0.57 2.16; O 77: 1.21 -0.35 -2.30; In 4: 0.51 -2.29 1.26; O 112: -2.79 -0.82 -0.70; Zn 71: -2.37 0.56 -1.91; O 113: 2.58 -1.68 0.48; Ga 57: 2.93 0.05 1.11; O 72: -0.37 -3.27 -0.33; O 92: -2.78 1.77 1.34; O 163: 0.44 1.93 3.11; O 122: -0.19 3.53 1.08; In 23: -2.15 -2.74 -1.33; Ga 59: 0.69 -1.92 -3.12; O 110: 2.07 2.50 -2.02; Zn 68: 3.24 -1.85 -1.33; O 160: -2.90 -1.89 1.95", "about_this_form": ["The perfect film here is a lower form of the cell, to which the search for this defect led, though the drawn atoms are the first form's."], "atoms": [{"line": "O 1s of atom 126", "is": "the most changed O within 4 Å", "neighbours_(and_how_many_O_each_metal_has)": "Ga at 1.86 Å (4 O), Zn at 2.02 Å (4 O), In at 2.24 Å (5 O), In at 2.43 Å (6 O)", "from_the_defect_Å": 2.14, "in_the_perfect_film": "Ga at 1.88 Å (5 O), Zn at 1.92 Å (4 O), In at 2.07 Å (5 O)", "moved_from_there_Å": 0.98, "initial-state_shift_in_r²SCAN_eV": 0.71, "of_which_the_change_from_the_perfect_film_eV": 0.83, "shift_with_the_hole_eV": {"r²SCAN": 0.69, "LAK": 0.69, "HSE06": 0.69}}, {"line": "Zn 2p of atom 71", "is": "the most changed metal within 4 Å", "neighbours": "O at 1.89, 2.00, 2.02 and 2.06 Å; nearest metal In at 2.98 Å", "from_the_defect_Å": 3.1, "in_the_perfect_film": "O at 1.90, 1.92, 2.01 and 2.04 Å; nearest metal In at 2.93 Å", "moved_from_there_Å": 0.23, "initial-state_shift_in_r²SCAN_eV": 0.31, "of_which_the_change_from_the_perfect_film_eV": 0.38, "shift_with_the_hole_eV": {"r²SCAN": 0.23, "LAK": 0.23, "HSE06": 0.27}}], "other_atoms_within_4_Å": {"columns": "the atom (and its neighbours), its distance from the defect in Å, its initial-state shift in r²SCAN, and the change in that from the perfect film, in eV", "rows": ["O 74 (InGa2, was In2Ga2) 1.93 0.54 0.47", "In 12 (6 O, was 5 O) 1.99 0.74 0.33", "Ga 48 (4 O, was 5 O) 2.06 0.06 0.31", "O 111 (In3Ga) 2.27 0.43 0.33", "O 77 (Ga2Zn, was Ga2Zn2) 2.63 -0.06 0.14", "In 4 (6 O, was 5 O) 2.66 0.49 0.22", "O 112 (In2Zn) 2.99 -0.22 -0.07", "O 113 (In2GaZn) 3.11 0.59 0.09", "Ga 57 (4 O) 3.13 0.45 0.16", "O 72 (In2Ga) 3.31 0.28 -0.17", "O 92 (In3Zn) 3.55 0.88 -0.06", "O 163 (In4) 3.69 -0.03 -0.07", "O 122 (In2Ga) 3.69 -0.09 0.13", "In 23 (5 O, was 4 O) 3.72 0.17 -0.29", "Ga 59 (4 O) 3.73 0.03 -0.14", "O 110 (In2Ga) 3.82 0.37 0.55", "Zn 68 (4 O, was 5 O) 3.96 0.03 0.13", "O 160 (In2Ga) 3.97 -0.35 -0.16"]}, "initial-state_shifts_in_r²SCAN_of_the_cell's_101_O": {"mean_change_from_the_perfect_film_of_the_12_within_4_Å_eV": 0.17, "greatest_eV": {"here": 0.88, "at_the_same_sites_in_the_perfect_film": 0.94}, "number_over_+0.8_eV": {"here": 1, "at_the_same_sites_in_the_perfect_film": 1}}, "rough_addition_to_the_shifts_beside_the_defect_if_it_were_alone,_with_no_background_or_free_carriers,_as_a_point_charge_in_the_film's_calculated_static_permittivity_eV": 0.36, "mean_seconds_for_one_hole_on_16_vCPUs,_with_the_last_two_starting_from_r²SCAN's_orbitals": {"the start in PBEsol": 237, "r²SCAN": 392, "LAK": 555, "HSE06": 2430}, "run_times": ["r²SCAN ground state, with core levels and field gradients, in VASP, 2 runs (173 to 174 atoms): 539 to 912 s each on 16 vCPUs (AMD EPYC).", "single points with a core hole in r²SCAN, then LAK, then HSE06, in VASP, 2 runs (173 atoms): 3,310 to 3,921 s each on 16 vCPUs (AMD EPYC, Intel Xeon).", "LAK ground state, with core levels and field gradients, in VASP (173 atoms): 666 s on 16 vCPUs (Intel Xeon).", "HSE06 ground state, with core levels and field gradients, in VASP (173 atoms): 2,851 s on 16 vCPUs (AMD EPYC)."]}